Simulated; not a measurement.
{"formula": "WAlB4", "space_group": "Immm", "property": "electric field gradients and quadrupole couplings", "method": {"name": "r²SCAN", "program": "dft", "known_error": "In our tests on 74 crystals, 83 quadrupole couplings of various elements lay typically 10% from the measured ones, and within 25% four times in five, though small ones can be far off."}, "notes": ["The gradients are for atoms at rest. Vzz is the tensor's principal value of largest size. A coupling is the size of eQVzz/h, for the isotope's tabulated quadrupole moment Q (Stone, IAEA, INDC(NDS)-0833, 2021).", "Spin–orbit coupling is left out, which can move the gradients at and beside W. In our tests it moved some heavy elements' by next to nothing, and Bi's in Bi₂Se₃ by over half.", "We haven't compared a gradient at W with measurement, so the known error doesn't cover it."], "caution": "Some of these results are doubtful; see the notes after them.", "structure": {"cell": {"a": 2.961, "b": 5.14, "c": 6.747}, "sites": [["W", "2a", 0, 0, 0], ["Al", "2c", 0.5, 0.5, 0], ["B", "8l", 0, 0.3359, 0.2436]], "relaxed_in": "r²SCAN", "starting_structure": "a calculated one from the Open Quantum Materials Database"}, "values": {"sites": {"W": {"Vzz_1e21_V_per_m2": 3.75, "asymmetry": 0.21}, "Al": {"Vzz_1e21_V_per_m2": 0.89, "asymmetry": 0.3, "Vzz_axis": "along c", "isotope": "27Al", "quadrupole_coupling_size_MHz": 3.14, "highest_NQR_line_MHz": 0.926}, "B": {"Vzz_1e21_V_per_m2": 0.88, "asymmetry": 0.42, "isotope": "11B", "quadrupole_coupling_size_MHz": 0.86, "highest_NQR_line_MHz": 0.442}}}, "ground_state": {"method": "r²SCAN", "program": "dft", "energy_above_hull_meV_per_atom": 113, "magnetic_order": "none"}, "notes_on_the_results": {"notes": ["By Löwdin's projections, Al's p orbital along the axis of Vzz holds 0.41 electrons, and the two across it 0.50 each on average. These counts move charge from anions to cations, so they compare only between sites with like neighbours, and to about 0.03 electron. In our tests an imbalance of under 0.2 electron followed the gradient poorly.", "At W and B, a coarser mesh of k-points may change the gradient by up to a quarter, or by 0.04 × 10²¹ V/m² where it is small."]}, "run_times": {"this_property": ["r²SCAN single point with electric field gradients, 2 runs (6 atoms): 6 s (4,320 k-points) and 8 s (7,776 k-points) on 16 vCPUs (Intel Xeon).", "r²SCAN single point (6 atoms, 1,728 k-points): 13 s on 4 vCPUs (Intel Xeon).", "Together these used 4.6 vCPU-minutes."]}}